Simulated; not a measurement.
{"formula": "Sc3Co2Si3", "space_group": "Cmcm", "property": "surface energy and work function", "of": {"face": "(0 1 0)", "termination": "2 Sc, with 2 Si at 0.34 Å beneath it as cut"}, "method": {"name": "r²SCAN on a slab", "program": "dft", "known_error": "In our r²SCAN tests on four faces of Fe and Ni, work functions were 0.25 to 1.0 eV too low, and Fe's mean surface energy matched measurement; other magnets' are untested."}, "notes": ["The slab was started in the crystal's magnetic order, and no other was tried at the face.", "The surface stress is rough: in our test on one face of a metal, it went from 0.8 to 1.9 N/m with the mesh and the thickness.", "The moments are sizes, for each element's outermost atoms, however deep those lie. Each is within a sphere whose radius is about 0.4 of its atom's shortest bond, so a change in that bond at the face changes the value by that alone.", "The cut breaks 19.7 Sc–Sc (3.29 to 3.43 Å), 19.7 Sc–Si (2.91 to 3.00 Å), 7.9 Sc–Co (2.91 Å) and 3.9 Si–Si (2.49 Å) bonds per nm², for the two new faces together.", "The slab is bare and stoichiometric. A learned potential (PET-OMat) chose its cut and starting positions, from which r²SCAN relaxed it. A reconstruction may have been missed, and no other thickness was tried.", "The remaining notes are on the crystal's structure and ground state.", "r²SCAN puts the magnetic metals Cr, Fe and Co too low in energy beside many of their compounds, so one that has been made can seem unstable, most of all where that element is among its competing phases.", "r²SCAN can give a metal moments that are too large, or that the real one lacks, and can choose the wrong order."], "caution": "The crystal's structure or ground state is in some doubt; see the notes after the results.", "values": {"surface_energy_J_per_m2": 1.36, "work_function_eV": 3.31, "tensile_surface_stress_averaged_over_directions_N_per_m": 0.7, "outer_atoms_move_out_from_slab_middle_A": {"Sc": -0.14}, "moment_within_spheres_of_topmost_atoms_μB": {"Co": 0.87}, "their_moment_within_spheres_in_the_crystal_μB": {"Co": 0.85}}, "structure": {"cell": {"a": 3.945, "b": 9.818, "c": 12.856}, "sites": [["Sc", "4c", 0, 0.14, 0.25], ["Sc", "8f", 0, 0.4189, 0.1121], ["Co", "8f", 0, 0.2874, 0.5843], ["Si", "4c", 0, 0.8347, 0.25], ["Si", "8f", 0, 0.1153, 0.0404]], "relaxed_in": "r²SCAN", "starting_structure": "a calculated one from the Materials Project", "slab": {"atoms": 64, "thickness_A": 19.6, "surface_cell": {"a": 3.95, "b": 12.86, "gamma": 90.0}}}, "ground_state": {"method": "r²SCAN", "program": "dft", "energy_above_hull_meV_per_atom": 5, "magnetic_order": "antiferromagnetic", "kind_of_order_is_decided_in_this_method": false}, "notes_on_the_results": {"notes": ["The remaining notes are on the crystal's structure and ground state.", "The magnetic order is undecided, since the lowest states are too close to rank with confidence."]}, "run_times": {"this_property": ["The learned potential PET-OMat, first guess at the structure, which DFT may not use (32 atoms): 10 s on 4 vCPUs (AMD EPYC).", "The learned potential PET-OMat, screening and relaxations of candidate slabs, 4 runs: from 68 s (at most 96 atoms, 1 face) to 2.0 min (at most 141 atoms, 3 faces) on 16 vCPUs, summing to 6.2 min.", "r²SCAN relaxation in a fixed cell, 3 runs (spin-polarised, cell with vacuum): from 88 s (32 atoms, 40 k-points, 5 steps) to 7.0 min (96 atoms, 12 k-points, 7 steps) on 16 vCPUs (AMD EPYC), summing to 12 min.", "r²SCAN single point, 6 runs (spin-polarised): from 84 s (32 atoms, 510 k-points) to 5.6 min (96 atoms, 30 k-points, cell with vacuum) on 16 vCPUs (AMD EPYC), summing to 17 min.", "Together these used 9.2 vCPU-hours.", "These runs were for 3 cuts of its faces together."]}}